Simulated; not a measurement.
{"material": "amorphous Hf₅₅Y₄₀Ba₅ oxide", "family": "amorphous high-κ oxides", "design": {"base": "Hf", "second": "Y", "second_percent": 40, "third": "Ba", "third_percent": 5, "fourth": null, "fourth_percent": 0, "nitrogen": 0}, "nominal_atomic_percent": {"Ba": 1.82, "Hf": 20.0, "O": 63.64, "Y": 14.55}, "method": "One cell of this glass, which learned potentials quenched from the melt and DFT then relaxed. One cell's values scatter about the glass's. Springs kept the hot anions from pairing. So fast a quench leaves more disorder than a real glass has, and the composition may really crystallise or unmix. VASP then calculated the cells in r²SCAN+rVV10 at one k-point, without spin. A cell counts as relaxed if no force is over 0.15 eV/Å. A learned potential proposes how the ions follow a strain or a field, and directions in which it slides are pinned. That can leave one cell's modulus a fifth too high. The moduli are Voigt's averages, an upper bound. Neighbours are counted within 1.32 times the cation's usual distance to its three nearest anions, and their means are over the cations. The mean bond length averages each kind of bond's median. The formation energy is from the elements' crystals and molecules, whose runs had their own cutoff and k-meshes, with no correction. The electrons' responses are plain r²SCAN's. The spectrum is of independent electrons on a finer mesh, with the empty bands raised by HSE06's shift. Tauc's line is fitted where α is 30,000 to 200,000 per cm, and no gap is given where it ends well below the cells' lowest transitions. The index is at 633 nm, from ε∞ in a finite field, with that spectrum's dispersion.", "check_against_measurements": {"summary": "Against measurements on dense films and bulk glasses of oxides and oxynitrides, this method's mean error, and its root-mean-square error in a change, were: density 1% low and 5% (45 cases); Young's modulus 18% low and 21% (29 cases); index 1% high and 3% (34 cases); dielectric constant κ 3% low and 37% (76 cases); Tauc gap 13% low and 23% (31 cases, and 1 with no value). Over amorphous materials of all sorts, they were 1% high and 2% for 50 bond lengths, and 1% high and 13% for 53 coordination numbers. No formation energy or thermal conductivity was compared.", "properties": {"density": {"bar": "met", "least_change_taken_as_resolved": "12%"}, "Young's modulus": {"bar": "missed, with an error in a change of 21% (23% among films), against a bar of 11% and 64% for predicting no change", "least_change_taken_as_resolved": "26%"}, "refractive index": {"bar": "missed, with an error in a change of 4.1% among films, against a bar of 3.5% and 19% for predicting no change", "least_change_taken_as_resolved": "7%"}, "dielectric constant κ": {"bar": "missed, with an error in a change of 37% (45% among films), against a bar of 15% and 90% for predicting no change", "least_change_taken_as_resolved": "57%"}, "Tauc gap": {"bar": "missed, with an error in a change of 23%, against a bar of 9% and 39% for predicting no change", "least_change_taken_as_resolved": "26%"}, "mean bond length": {"bar": "missed, with an error in a change of 2.7% among films, against a bar of 2% and 22% for predicting no change", "least_change_taken_as_resolved": "4%"}, "mean coordination number": {"bar": "missed, with an error in a change of 13% (15% among films), against a bar of 10% and 69% for predicting no change", "least_change_taken_as_resolved": "17%"}}}, "atoms_in_the_cell": {"Ba": 2, "Hf": 20, "O": 63, "Y": 14}, "density_g_per_cm3": 7.842, "youngs_modulus_gpa": 148.783, "mean_coordination": 6.722, "mean_bond_length_angstrom": 2.238, "formation_energy_ev_per_atom": -3.79, "static_dielectric_constant": 20.057, "refractive_index": 2.059, "tauc_gap_ev": 5.448, "bulk_modulus_gpa": 130.817, "shear_modulus_gpa": 56.768, "electronic_dielectric_constant": 4.118, "hse06_gap_between_levels_at_gamma_ev": 5.245, "failures": [], "structure_from_the_learned_potential": {"cubic_cell_side_angstrom": 10.904, "positions_angstrom": {"Ba": [[8.462, 0.565, 2.881], [7.039, 3.001, 1.033]], "Hf": [[7.87, 0.126, 6.904], [6.688, 6.073, 2.9], [10.505, 4.123, 8.347], [2.475, 7.003, 8.692], [10.071, 4.464, 2.648], [1.767, 2.433, 1.613], [5.723, 0.594, 10.223], [1.114, 10.712, 3.78], [4.283, 0.668, 6.937], [8.642, 10.116, 10.039], [10.15, 2.685, 5.482], [3.435, 4.699, 2.888], [10.29, 7.532, 8.353], [6.207, 8.804, 5.046], [1.435, 5.465, 0.386], [3.248, 8.199, 2.601], [2.278, 8.732, 5.939], [6.078, 3.111, 5.059], [0.861, 5.877, 5.697], [10.42, 1.89, 10.414]], "O": [[3.429, 2.417, 7.489], [8.792, 0.978, 0.168], [8.615, 9.4, 1.089], [10.893, 2.007, 8.399], [1.15, 7.573, 4.598], [8.263, 5.047, 1.9], [6.553, 9.479, 10.074], [6.3, 4.511, 6.873], [10.792, 10.477, 10.061], [0.664, 5.865, 7.869], [5.86, 10.022, 3.525], [5.979, 10.204, 6.751], [4.36, 10.845, 8.897], [0.869, 7.135, 10.092], [6.305, 2.177, 3.35], [6.338, 0.403, 1.227], [9.027, 3.699, 6.883], [5.287, 4.84, 2.022], [6.637, 4.883, 10.04], [3.068, 3.843, 0.781], [8.065, 9.767, 5.284], [9.248, 2.913, 3.765], [0.884, 1.693, 4.544], [4.324, 8.505, 6.107], [0.635, 4.005, 10.152], [1.218, 4.432, 2.248], [2.112, 0.522, 2.178], [3.305, 8.571, 9.6], [9.111, 5.788, 8.534], [10.604, 2.567, 1.507], [2.628, 6.72, 6.619], [7.646, 7.732, 3.654], [3.178, 2.716, 3.109], [9.057, 3.423, 9.781], [9.22, 9.68, 7.971], [10.492, 9.765, 2.97], [9.203, 7.988, 10.011], [0.729, 3.78, 6.42], [6.791, 1.858, 6.521], [4.467, 4.291, 4.831], [2.192, 4.989, 4.529], [1.124, 8.561, 7.76], [2.815, 9.617, 4.068], [9.875, 7.166, 6.361], [4.961, 7.199, 3.661], [4.41, 1.492, 5.108], [5.494, 2.505, 9.615], [6.559, 6.963, 0.928], [7.111, 4.837, 4.415], [10.161, 5.286, 4.478], [4.266, 9.32, 1.397], [10.478, 6.153, 1.247], [4.641, 6.654, 8.474], [0.426, 9.88, 5.539], [3.019, 6.38, 1.627], [4.027, 1.125, 0.403], [2.897, 5.342, 9.758], [9.581, 0.961, 6.209], [7.49, 0.695, 8.871], [1.611, 1.57, 10.644], [2.54, 10.698, 6.757], [1.712, 8.818, 1.497], [6.673, 7.297, 6.402]], "Y": [[6.519, 9.072, 1.547], [7.18, 3.269, 8.42], [4.803, 6.097, 6.295], [5.239, 8.742, 8.407], [4.619, 0.788, 2.779], [4.899, 5.821, 10.783], [8.163, 5.685, 6.194], [10.596, 8.405, 0.922], [2.605, 10.294, 0.05], [8.388, 5.973, 10.681], [3.247, 2.803, 9.684], [0.307, 10.818, 7.618], [2.637, 2.937, 5.386], [9.755, 8.483, 4.637]]}}, "structure_relaxed_by_dft": {"cubic_cell_side_angstrom": 10.889, "positions_angstrom": {"Ba": [[8.438, 0.561, 2.891], [7.023, 2.989, 1.035]], "Hf": [[7.869, 0.119, 6.898], [6.679, 6.058, 2.886], [10.502, 4.123, 8.336], [2.476, 6.984, 8.674], [10.059, 4.449, 2.637], [1.761, 2.423, 1.618], [5.699, 0.577, 10.206], [1.109, 10.697, 3.771], [4.291, 0.675, 6.93], [8.628, 10.105, 10.026], [10.134, 2.697, 5.47], [3.425, 4.682, 2.883], [10.276, 7.531, 8.345], [6.206, 8.795, 5.047], [1.434, 5.463, 0.396], [3.232, 8.184, 2.61], [2.278, 8.726, 5.93], [6.061, 3.099, 5.054], [0.859, 5.872, 5.692], [10.402, 1.899, 10.402]], "O": [[3.448, 2.43, 7.477], [8.774, 0.982, 0.169], [8.596, 9.396, 1.089], [10.88, 2.011, 8.387], [1.17, 7.565, 4.568], [8.247, 5.037, 1.898], [6.536, 9.465, 10.062], [6.285, 4.494, 6.847], [10.777, 10.466, 10.044], [0.676, 5.862, 7.861], [5.873, 10.012, 3.527], [5.976, 10.186, 6.74], [4.335, 10.815, 8.876], [0.86, 7.124, 10.076], [6.294, 2.177, 3.338], [6.327, 0.404, 1.224], [9.014, 3.701, 6.88], [5.279, 4.836, 2.007], [6.621, 4.876, 10.01], [3.052, 3.836, 0.791], [8.063, 9.762, 5.273], [9.216, 2.908, 3.759], [0.875, 1.697, 4.528], [4.32, 8.498, 6.09], [0.631, 4.004, 10.142], [1.218, 4.424, 2.257], [2.108, 0.508, 2.166], [3.323, 8.531, 9.61], [9.11, 5.792, 8.514], [10.582, 2.569, 1.509], [2.623, 6.715, 6.599], [7.644, 7.705, 3.667], [3.171, 2.7, 3.11], [9.046, 3.435, 9.773], [9.207, 9.656, 7.961], [10.473, 9.748, 2.96], [9.178, 7.979, 10.001], [0.732, 3.786, 6.416], [6.779, 1.841, 6.516], [4.455, 4.286, 4.81], [2.185, 4.98, 4.522], [1.132, 8.555, 7.752], [2.818, 9.619, 4.066], [9.892, 7.15, 6.34], [4.946, 7.193, 3.658], [4.416, 1.502, 5.102], [5.49, 2.49, 9.605], [6.557, 6.951, 0.925], [7.089, 4.835, 4.412], [10.146, 5.262, 4.472], [4.252, 9.329, 1.424], [10.46, 6.135, 1.252], [4.62, 6.632, 8.44], [0.426, 9.86, 5.524], [3.014, 6.37, 1.616], [4.013, 1.124, 0.398], [2.895, 5.326, 9.752], [9.57, 0.97, 6.199], [7.472, 0.685, 8.86], [1.606, 1.574, 10.632], [2.537, 10.7, 6.731], [1.705, 8.797, 1.497], [6.667, 7.297, 6.417]], "Y": [[6.508, 9.059, 1.544], [7.169, 3.264, 8.406], [4.792, 6.083, 6.26], [5.25, 8.708, 8.383], [4.606, 0.769, 2.771], [4.889, 5.827, 10.768], [8.154, 5.682, 6.179], [10.571, 8.395, 0.927], [2.59, 10.275, 0.049], [8.38, 5.946, 10.658], [3.247, 2.804, 9.679], [0.315, 10.807, 7.6], [2.634, 2.936, 5.385], [9.735, 8.466, 4.617]]}}, "run_times": ["melt and quench on the learned potential PET-MAD-S 1.6 (with VASP's single points, to correct its pressure), 6 runs (96 to 102 atoms): 6,991 to 13,903 s each on 4 vCPUs (AMD EPYC).", "r²SCAN+rVV10 relaxation in VASP, 6 runs (96 to 102 atoms): 314 to 1,341 s each on 16 vCPUs (AMD EPYC, Intel Xeon).", "r²SCAN response to a field in VASP, 4 runs (96 to 102 atoms): 1,652 to 3,046 s each on 16 vCPUs (AMD EPYC).", "r²SCAN+rVV10 force constants in VASP, 4 runs (96 to 102 atoms): 759 to 1,175 s each on 16 vCPUs (AMD EPYC).", "r²SCAN+rVV10 elastic constants in VASP, 6 runs (96 to 102 atoms): 812 to 1,755 s each on 16 vCPUs (AMD EPYC, Intel Xeon).", "HSE06 levels in VASP, 4 runs (96 to 102 atoms): 264 to 490 s each on 16 vCPUs (AMD EPYC, Intel Xeon).", "r²SCAN optical spectrum in VASP, 4 runs (96 to 102 atoms): 691 to 968 s each on 16 vCPUs (AMD EPYC, Intel Xeon)."]}